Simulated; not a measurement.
{"formula": "ZnInF4", "space_group": "P1", "property": "second-order optical susceptibility", "method": {"name": "r²SCAN perturbation theory to third order, for the electrons at low frequency with the ions held", "program": "The DFT code, with our own scripts for the figures over directions", "known_error": "In our tests on 17 crystals with gaps over 1.5 eV in r²SCAN, a main entry was typically 15% from the one measured with infrared light and at worst 3 times it, in NaNO₂, and small entries were far rougher."}, "notes": ["The response has local fields but no excitons, and keeps r²SCAN's own gap, which is about 3.0 eV on its k-mesh, though a mesh can miss the band edges.", "d is half of χ⁽²⁾, in Voigt's notation with x along a and y in the plane of a and b. Symmetry, and Kleinman's at low frequency, gives the entries that aren't listed, and all change sign in the inverted crystal.", "A powder's d is Kurtz and Perry's root mean square over orientations, which ignores phase matching. The largest d is a size, without its sign.", "Miller's ratio is the powder's d over the cube of the mean linear susceptibility.", "The remaining notes are on the crystal's structure and ground state.", "The gap of a halide in r²SCAN is typically 25 to 35% too narrow, by our tests."], "values": {"powder_d_pm_per_V": 0.95, "largest_d_with_pump_and_harmonic_polarised_alike_pm_per_V": 1.75, "light_polarised_for_that_d": "at θ = 86° from z and φ = −111° from x", "d_pm_per_V": {"d22": -1.65, "d16": -0.64, "d11": -0.44, "d33": 0.31, "d13": 0.23, "d12": -0.15, "d14": 0.14, "d32": 0.04, "d31": -0.02, "d23": -0.02}, "refractive_indices_for_light_polarised": {"at θ = 26° from z and φ = −57° from x": 1.701, "at θ = 65° from z and φ = 144° from x": 1.743, "at θ = 82° from z and φ = 50° from x": 1.905}, "miller_ratio_pm_per_V": 0.09}, "structure": {"cell": {"a": 4.912, "b": 4.984, "c": 6.751, "alpha": 110.52, "beta": 101.36, "gamma": 95.63}, "sites": [["Zn", "1a", 0, 0, 0], ["Zn", "1a", 0.4452, 0.4657, 0.9308], ["In", "1a", 0.2564, 0.7707, 0.4523], ["In", "1a", 0.7116, 0.1981, 0.5235], ["F", "1a", 0.087, 0.0814, 0.7273], ["F", "1a", 0.2542, 0.3908, 0.1688], ["F", "1a", 0.3207, 0.4876, 0.6249], ["F", "1a", 0.3525, 0.8372, 0.0688], ["F", "1a", 0.6556, 0.1571, 0.9277], ["F", "1a", 0.8235, 0.5838, 0.8335], ["F", "1a", 0.8379, 0.5246, 0.4128], ["F", "1a", 0.9407, 0.9585, 0.2827]], "relaxed_in": "r²SCAN", "starting_structure": "a calculated one from the Alexandria database"}, "ground_state": {"method": "r²SCAN", "program": "dft", "energy_above_hull_meV_per_atom": 54, "magnetic_order": "none"}, "run_times": {"this_property": ["r²SCAN DFPT Raman tensors and χ⁽²⁾ with their ground state (12 atoms, 48 k-points, 100-point k-mesh for the density and further k-points of its own for the field's response): 3.0 min on 16 vCPUs (Intel Xeon)."]}}